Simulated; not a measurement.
{"formula": "AgCuPdF6", "space_group": "P4_2nm", "property": "band gap and magnetic moments under pressure", "method": {"name": "r²SCAN, from cells of slightly less and more volume with the shape and atoms relaxed, at 0 K", "program": "dft", "known_error": "In our tests of r²SCAN on nine mostly stiff crystals without moments, the gap's dE/d ln V was on average 1.0 eV from the measured one and its dE/dP 7 meV per GPa, though a soft crystal's error per GPa can be many times that, and those tests say nothing of a magnet's slopes."}, "notes": ["The remaining notes are on the crystal's structure and ground state.", "r²SCAN can choose the wrong magnetic order, or give one to a crystal that really has none."], "caution": "Some of these results are doubtful; see the notes after them.", "structure": {"cell": {"a": 4.909, "c": 9.863}, "sites": [["Ag", "2a", 0, 0, 0], ["Cu", "2a", 0, 0, 0.3336], ["Pd", "2a", 0, 0, 0.6708], ["F", "4c", 0.1806, 0.1806, 0.4893], ["F", "4c", 0.1995, 0.1995, 0.1921], ["F", "4c", 0.2238, 0.2238, 0.8221]], "relaxed_in": "r²SCAN", "starting_structure": "a calculated one from the Alexandria database"}, "values": {"gap_slope_with_pressure_meV_per_GPa": 5.6, "gap_slope_with_log_volume_eV": -0.56, "least_direct_gap_slope_with_log_volume_eV": null, "log_moment_slope_with_log_volume": 0.31, "hydrostatic_bulk_modulus_GPa": 100}, "ground_state": {"method": "r²SCAN", "program": "dft", "energy_above_hull_meV_per_atom": 48, "band_gap_eV": 0.06, "magnetic_order": "ferrimagnetic"}, "notes_on_the_results": {"notes": ["With 1% less and more volume (steps of 0.01 in ln V), and the shape and atoms relaxed, in the same magnetic order, the pressure changes by +1.03 and −0.98 GPa, which is a bulk modulus of 100 GPa. Each 1% of volume changes a by 0.44% and c by 0.12%.", "The r²SCAN gap changes by +6 meV when squeezed and by −5 meV when stretched, so dE/d ln V is −0.56 eV and dE/dP is 5.6 meV per GPa.", "The least direct gap changes by −16 meV when squeezed and by −6 meV when stretched. Those make no single slope. The squeezed side alone gives a dE/d ln V of 1.57 eV and the stretched side −0.59, and neither counts as a result.", "The integral of the spin density's size, which is 0.34 μB per atom, changes by −0.31% when squeezed and by +0.31% when stretched, so d ln m/d ln V is 0.31.", "Its elastic constants give a hydrostatic bulk modulus of 92.9 GPa instead, so the modulus and any slopes are rough.", "A slope of under 1 eV in the volume is within the method's error, so even its sign is unsure.", "The remaining notes are on the crystal's structure and ground state.", "Without a U, the gap in r²SCAN of a compound with moments on an open d shell can be several times too narrow."]}, "run_times": {"this_property": ["r²SCAN relaxation in a fixed cell, 5 runs (18 atoms, 384 k-points, spin-polarised): from 34 s (1 step) to 77 s (5 steps) on 16 vCPUs (AMD EPYC), summing to 4.9 min.", "r²SCAN single point with band energies, 3 runs (18 atoms, 384 k-points, bands at 125 k-points, spin-polarised): 49 to 53 s each on 16 vCPUs (AMD EPYC), summing to 2.5 min.", "Together these used 2.0 vCPU-hours."]}}